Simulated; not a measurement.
{"formula": "Ba3Dy2O5Cl2", "space_group": "I4/mmm", "property": "orbital make-up of the electronic states", "method": {"name": "r²SCAN, with Löwdin's projections of the states", "program": "our DFT code", "known_error": "In our tests on 61 crystals, our DFT code and VASP agreed within 0.05 eV on a centre and 1 point on a share nine times in ten, but another choice of orbitals often changes a share by 10 to 60% of itself, and typically moves a centre by 0.1 eV, or by 0.3 for an early metal's d and 0.7 for a metal's p."}, "notes": ["Our DFT code projects the states on free atoms' orbitals, made orthogonal by Löwdin's method, and our own script averages over energy, so counts and shares are approximate.", "A shell's centre is the mean energy of the middle 80% of its filled states, over all its element's atoms, and its marks are the means around their 10% and 90% points. Its count includes its share of the bonds, so a formally empty shell has one too.", "What a shell has below the lowest energy that is counted, as in the 2s bands of N, O and F, is left out, so its count can be short.", "Energies are from the valence-band top, and states are counted down to −12 eV, or −17 for Ba 5p. A shell may have gaps between its marks, so its centre is a mean and needn't be a level. Weight in a distant band can pull a mark far out, and the centre too.", "The shares of the highest filled and the lowest empty state are means over any states that are degenerate with them. Those within 0.3 eV can differ, since a flatter band nearby can outweigh that state.", "The rest of the states lies in shells that aren't named, such as most elements' outer s, or in no orbital, as between the atoms. Most metals' empty p shells aren't projected on, so their neighbours' counts and shares take in part of that weight.", "The empty d shell of Ba is projected on for the shares, and not for the counts.", "The d shells of Ba and Dy are wide enough to take in part of the neighbours' states, so their weight in the filled states can be too high.", "These states are calculated without spin–orbit coupling, which would split Ba 5p.", "The remaining notes are on the crystal's structure and ground state.", "Dy is calculated as trivalent, with its 4f electrons held in the core, so their moment and levels are left out. Its PAW file is pslibrary's, regenerated with an added f projector that was set by agreement with VASP.", "The gap in r²SCAN is usually too narrow, but the 4f levels that are left out, above all Pr's and Tb's, can really lie inside a wide gap, and make the real one narrower still."], "values": {"filled_shells": {"Ba 5p": {"electrons_per_atom": 5.9, "centre_eV": -11.31, "lower_mark_eV": -12.1, "upper_mark_eV": -10.7}, "Dy 5d": {"electrons_per_atom": 1.4, "centre_eV": -1.94, "lower_mark_eV": -3.3, "upper_mark_eV": -1.1}, "O 2p": {"electrons_per_atom": 5.1, "centre_eV": -1.25, "lower_mark_eV": -2.3, "upper_mark_eV": -0.4}, "Cl 3p": {"electrons_per_atom": 5.7, "centre_eV": -2.76, "lower_mark_eV": -3.4, "upper_mark_eV": -1.9}}, "shares_within_0.3_eV_of_the_valence_band_top_percent": {"O 2p": 91, "Dy 5d": 2, "Ba 5d": 2, "Cl 3p": 1, "the rest": 4}, "shares_within_0.3_eV_of_the_conduction_band_bottom_percent": {"Ba 5d": 90, "O 2p": 2, "Dy 5d": 1, "the rest": 7}, "shares_of_the_highest_filled_state_percent": {"O 2p": 93, "Dy 5d": 2, "Cl 3p": 1, "the rest": 4}, "shares_of_the_lowest_empty_state_percent": {"Ba 5d": 90, "Dy 5d": 1, "the rest": 8}}, "structure": {"cell": {"a": 4.423, "c": 24.914}, "sites": [["Ba", "2a", 0, 0, 0], ["Ba", "4e", 0, 0, 0.1617], ["Dy", "4e", 0, 0, 0.4146], ["O", "2b", 0, 0, 0.5], ["O", "8g", 0, 0.5, 0.0968], ["Cl", "4e", 0, 0, 0.2948]], "relaxed_in": "r²SCAN", "starting_structure": "a calculated one from the Open Quantum Materials Database"}, "ground_state": {"method": "r²SCAN", "program": "our DFT code", "energy_above_hull_meV_per_atom": 0, "magnetic_order_without_4f_moments": "none"}, "notes_on_the_results": {"notes": ["The highest energy at which Ba 5p holds most of the states is −10.73 eV, and the next band begins 7.20 eV above that."]}, "run_times": {"this_property": ["Our DFT code, r²SCAN single point with density of states, 2 runs (12 atoms, 6×6×6 k-mesh, 13×13×13 k-mesh for the density of states): 25 to 26 s each on 16 vCPUs (AMD EPYC).", "Of these, the runs added for the analysis of the shells (methods run: r²SCAN) used 6.9 vCPU-minutes.", "Of these, the runs added for the analysis of the band edges (methods run: r²SCAN) used 6.7 vCPU-minutes.", "A calculation may also rest on runs that weren't added for it."]}}